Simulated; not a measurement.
{"material": "amorphous SiO₂/largely crystalline HfO₂ with an oxide layer of 75% Na and 25% Ga", "family": "dipole layers between amorphous silica and largely crystalline hafnia", "design": {"dopant": "Ga", "codopant": "Na", "share": 75}, "added_cations_1e14_per_cm2": {"Ga": 1.81, "Na": 5.44}, "method": "Learned potentials made this structure. NEP89 quenched the two films, and PET-MAD relaxed them, and then, with every mass set to 25 u, melted the middle of the stack at 5000 K, held it at 3200 K for 4.5 ps, cooled it to 1400 K in 9 ps and then to 100 K, and relaxed it. r²SCAN at 500 eV (PAW, Γ point, dipole correction) then relaxed it for up to 12 steps, towards 0.12 eV/Å. Atoms tagged 0 stayed where the potentials put them, and those tagged 2 moved as one body. The undoped stacks' and crystalline oxides' values were calculated beforehand in the DFT code, with the same PAW files. A threshold shift is the vacuum step of a blank, which is the same stack with a layer of HfO₂, less this stack's.", "check_against_measurements": "This method missed its check: for six elements, differences between mean shifts were 0.32 V off, where 0.25 was allowed and predicting no change gives 0.44. That supports a large change's direction, and not its size. The other quantities are unchecked. No measured shift was compared for Ga. No measured shift was compared for Na.", "limits": "There is no silicon channel, gate metal or fixed charge, and the layer was put at the interface by hand. The potentials have no explicit long-range electrostatics. PET-MAD's energies favour large dipoles more than r²SCAN's do, so it probably exaggerates differences between layers. The slab's free faces can set its gap. The melt's height is fixed by an assumed volume for each oxide, which the added thickness mostly repeats.", "note": "This is one small glass. Its step scatters from glass to glass by 0.6 to 1.2 V, depending on the layer, so only the mean of many is a prediction. A state's shares are as the DFT code divides it among the atoms, and another division would give other shares.", "zero_of_the_shifts": "The blank only adds HfO₂ to HfO₂, which should shift nothing, yet its vacuum step lies 0.26 ± 0.05 V from that of the stack with no layer, for an unknown cause. So the zero of these shifts is unsure by about that much, and those from the blank were mostly more negative than the measured ones.", "threshold_shift_of_all_cells_V": {"mean": -1.174, "standard_error": 0.081, "cells": 125, "mean_from_the_stack_with_no_layer": -0.91}, "r2SCAN": {"vacuum_step_hafnia_less_silica_eV": -0.249, "slab_gap_eV": 4.051, "highest_filled_state_shares": {"O": 0.95, "Si": 0.0, "Hf": 0.05, "Na": 0.0, "Ga": 0.0}, "lowest_empty_state_shares": {"O": 0.58, "Si": 0.08, "Hf": 0.07, "Na": 0.16, "Ga": 0.12}, "threshold_shift_V": -1.679, "largest_force_left_eV_per_angstrom": 0.093, "dopants": {"Ga": {"effective_coordination_number": 3.92, "oxygen_bond_angstrom": 1.853, "share_of_its_oxygens_on_Si": 0.43, "share_of_its_oxygens_on_Hf": 0.57}, "Na": {"effective_coordination_number": 3.46, "oxygen_bond_angstrom": 2.323, "share_of_its_oxygens_on_Si": 0.53, "share_of_its_oxygens_on_Hf": 0.47}}, "Si_O_Si_bridges": 45, "oxygens_on_one_Si": 6, "O_O_bonds": 0}, "structure_from_the_learned_potentials": {"cell_angstrom": [10.5, 10.5, 28.0], "elements": "O O O O Si O O Si Si Si O O Si O O O O Si Si O O O O O Si Si O Si O O O O O Si Si Si O Si Si Si Si O O O O O O Si O O O O O O O O O O Si Si Si O O Si O O Si O O O Si O O O O O Hf O O Hf O O O O Hf O O O O O O O Hf O Hf O Hf O O Hf O O Hf Hf Hf Hf O Hf Hf O O Hf O O Hf O O O O O O Hf Hf O Hf O O O O O Hf Hf Hf O O Hf O Hf O O Hf O O O O Na O O Na O O Na Ga Na O Ga Na Na", "tags": "10110100000110001001000101100101011111111000110110010101111011101001000121111222212212211111221112221112111221121212212121112112121222221221122211111111111111", "positions_angstrom": [[1.855, 6.252, 10.495], [8.428, 9.501, 7.404], [1.346, 2.543, 9.507], [1.376, 4.986, 14.052], [6.46, 1.243, 5.928], [6.052, 8.691, 11.784], [7.334, 5.438, 5.645], [0.918, 10.482, 6.442], [5.293, 10.36, 8.172], [8.407, 6.592, 6.103], [3.147, 2.494, 6.011], [7.836, 6.664, 11.486], [7.598, 8.297, 11.297], [2.041, 4.934, 5.981], [6.105, 4.55, 7.894], [6.341, 0.931, 7.52], [5.062, 10.174, 9.768], [0.314, 2.493, 8.255], [7.405, 8.448, 8.1], [1.806, 9.691, 10.229], [0.814, 1.424, 7.164], [8.409, 8.034, 5.273], [5.873, 8.886, 7.711], [4.438, 5.252, 10.022], [0.693, 5.272, 6.849], [4.727, 9.084, 10.93], [5.921, 2.227, 12.372], [3.574, 0.929, 6.056], [9.287, 2.164, 8.648], [5.532, 2.939, 9.843], [3.861, 0.274, 7.532], [1.249, 9.535, 12.93], [2.281, 0.068, 5.544], [0.537, 9.399, 9.252], [2.59, 4.528, 13.037], [10.27, 5.423, 14.194], [8.582, 9.155, 12.156], [0.546, 6.405, 9.57], [9.163, 1.357, 10.068], [8.694, 5.29, 11.345], [2.149, 10.139, 11.784], [7.872, 6.982, 7.595], [10.147, 10.115, 5.493], [5.003, 0.852, 5.258], [3.751, 9.806, 12.011], [10.484, 7.923, 9.665], [0.218, 3.897, 7.514], [6.659, 2.708, 11.029], [2.075, 1.266, 11.792], [9.927, 5.966, 6.078], [1.153, 6.205, 8.076], [4.017, 7.715, 10.47], [7.592, 0.254, 5.267], [3.604, 3.612, 13.896], [3.555, 4.084, 8.022], [7.639, 1.449, 10.571], [3.415, 5.783, 12.383], [7.666, 4.035, 11.127], [1.2, 2.429, 11.12], [6.264, 4.364, 6.263], [3.446, 6.242, 10.81], [9.866, 10.436, 9.716], [9.828, 5.454, 10.136], [4.898, 4.13, 8.935], [10.095, 2.036, 11.286], [6.743, 2.852, 5.813], [3.355, 4.049, 6.396], [1.756, 3.753, 11.848], [0.94, 9.397, 7.646], [4.732, 4.597, 5.707], [8.635, 9.6, 5.795], [7.547, 8.537, 9.69], [4.639, 9.623, 20.927], [6.78, 3.618, 14.618], [3.255, 0.849, 18.92], [0.377, 2.63, 17.062], [9.796, 4.41, 17.46], [7.408, 0.877, 22.686], [2.11, 9.621, 20.721], [0.868, 2.623, 22.309], [7.407, 7.879, 22.698], [0.768, 4.351, 18.882], [7.407, 4.372, 22.693], [4.964, 4.377, 22.735], [4.575, 0.912, 17.1], [4.964, 7.871, 22.738], [4.643, 2.625, 20.922], [8.534, 7.85, 19.059], [0.732, 7.918, 18.795], [8.511, 4.409, 19.081], [3.268, 4.392, 19.085], [5.98, 7.872, 18.891], [6.112, 2.624, 22.315], [9.886, 9.623, 20.93], [4.488, 4.42, 17.504], [9.568, 4.324, 15.22], [7.034, 2.644, 18.633], [4.966, 0.876, 22.738], [7.359, 6.132, 20.738], [6.111, 9.623, 22.319], [8.43, 6.155, 17.101], [3.264, 7.898, 19.074], [9.701, 0.793, 17.211], [0.862, 6.124, 22.311], [1.828, 2.557, 18.582], [1.869, 9.648, 18.516], [3.137, 2.737, 17.04], [3.524, 7.873, 21.206], [6.107, 6.124, 22.319], [5.618, 2.747, 17.124], [9.233, 1.257, 15.177], [8.772, 7.875, 21.22], [3.154, 9.473, 16.935], [7.357, 9.625, 20.734], [7.11, 6.144, 18.625], [4.641, 6.126, 20.919], [10.22, 4.377, 22.74], [0.704, 0.811, 18.717], [2.161, 7.877, 22.685], [4.84, 1.198, 15.07], [9.888, 6.127, 20.926], [1.84, 6.129, 18.608], [7.086, 9.639, 18.564], [5.974, 0.873, 18.687], [3.527, 4.375, 21.203], [3.218, 6.151, 17.114], [8.328, 2.803, 17.089], [2.114, 2.626, 20.721], [5.654, 9.55, 17.007], [2.161, 4.37, 22.678], [4.511, 7.872, 17.489], [3.529, 0.874, 21.204], [8.775, 4.376, 21.218], [10.221, 0.875, 22.738], [9.89, 2.627, 20.926], [0.866, 9.621, 22.31], [0.432, 6.104, 17.112], [8.778, 0.875, 21.215], [2.161, 0.872, 22.674], [5.958, 4.44, 18.923], [9.748, 7.84, 17.386], [2.111, 6.13, 20.725], [10.218, 7.872, 22.742], [7.363, 2.629, 20.732], [8.494, 0.903, 18.957], [1.765, 2.817, 15.251], [10.064, 6.941, 14.62], [0.42, 9.582, 16.862], [9.702, 0.225, 13.22], [8.445, 9.532, 17.087], [9.558, 5.125, 12.72], [7.294, 5.819, 15.157], [8.296, 2.818, 15.191], [1.655, 8.849, 15.048], [5.698, 6.138, 16.986], [5.261, 2.701, 14.067], [10.323, 7.873, 12.551], [5.74, 10.352, 13.445]]}, "structure_after_r2SCAN": {"cell_angstrom": [10.5, 10.5, 28.0], "elements": "O O O O Si O O Si Si Si O O Si O O O O Si Si O O O O O Si Si O Si O O O O O Si Si Si O Si Si Si Si O O O O O O Si O O O O O O O O O O Si Si Si O O Si O O Si O O O Si O O O O O Hf O O Hf O O O O Hf O O O O O O O Hf O Hf O Hf O O Hf O O Hf Hf Hf Hf O Hf Hf O O Hf O O Hf O O O O O O Hf Hf O Hf O O O O O Hf Hf Hf O O Hf O Hf O O Hf O O O O Na O O Na O O Na Ga Na O Ga Na Na", "tags": "10110100000110001001000101100101011111111000110110010101111011101001000121111222212212211111221112221112111221121212212121112112121222221221122211111111111111", "positions_angstrom": [[1.848, 6.237, 10.476], [8.428, 9.501, 7.404], [1.362, 2.542, 9.488], [1.396, 5.061, 13.947], [6.46, 1.243, 5.928], [6.011, 8.629, 11.754], [7.334, 5.438, 5.645], [0.918, 10.482, 6.442], [5.293, 10.36, 8.172], [8.407, 6.592, 6.103], [3.147, 2.494, 6.011], [7.762, 6.617, 11.388], [7.556, 8.254, 11.274], [2.041, 4.934, 5.981], [6.105, 4.55, 7.894], [6.341, 0.931, 7.52], [5.084, 10.196, 9.767], [0.314, 2.493, 8.255], [7.405, 8.448, 8.1], [1.86, 9.768, 10.162], [0.814, 1.424, 7.164], [8.409, 8.034, 5.273], [5.873, 8.886, 7.711], [4.461, 5.278, 10.001], [0.693, 5.272, 6.849], [4.713, 9.092, 10.902], [5.927, 2.179, 12.274], [3.574, 0.929, 6.056], [9.287, 2.164, 8.648], [5.528, 2.921, 9.8], [3.861, 0.274, 7.532], [1.238, 9.511, 12.811], [2.281, 0.068, 5.544], [0.566, 9.424, 9.252], [2.619, 4.6, 12.969], [10.302, 5.527, 14.023], [8.529, 9.092, 12.158], [0.544, 6.418, 9.551], [9.184, 1.36, 10.066], [8.678, 5.286, 11.23], [2.175, 10.172, 11.738], [7.872, 6.982, 7.595], [10.147, 10.115, 5.493], [5.003, 0.852, 5.258], [3.76, 9.821, 11.987], [10.528, 7.95, 9.691], [0.218, 3.897, 7.514], [6.677, 2.679, 10.96], [2.086, 1.299, 11.797], [9.927, 5.966, 6.078], [1.153, 6.205, 8.076], [3.978, 7.756, 10.375], [7.592, 0.254, 5.267], [3.644, 3.697, 13.807], [3.555, 4.084, 8.022], [7.653, 1.413, 10.532], [3.446, 5.861, 12.33], [7.687, 4.003, 11.035], [1.222, 2.455, 11.104], [6.264, 4.364, 6.263], [3.449, 6.279, 10.755], [9.885, 10.437, 9.727], [9.787, 5.478, 10.002], [4.898, 4.13, 8.935], [10.114, 2.066, 11.264], [6.743, 2.852, 5.813], [3.355, 4.049, 6.396], [1.801, 3.79, 11.786], [0.94, 9.397, 7.646], [4.732, 4.597, 5.707], [8.635, 9.6, 5.795], [7.555, 8.555, 9.678], [4.618, 9.731, 20.592], [6.778, 3.715, 14.357], [3.232, 0.943, 18.608], [0.359, 2.73, 16.755], [9.782, 4.508, 17.183], [7.387, 0.984, 22.352], [2.089, 9.729, 20.386], [0.847, 2.731, 21.974], [7.386, 7.987, 22.364], [0.75, 4.452, 18.584], [7.386, 4.48, 22.358], [4.943, 4.485, 22.4], [4.549, 0.972, 16.839], [4.943, 7.979, 22.403], [4.622, 2.733, 20.587], [8.505, 7.965, 18.724], [0.709, 8.018, 18.47], [8.472, 4.518, 18.761], [3.248, 4.502, 18.739], [5.953, 7.965, 18.57], [6.092, 2.732, 21.981], [9.865, 9.73, 20.595], [4.465, 4.513, 17.16], [9.533, 4.439, 14.981], [6.998, 2.745, 18.311], [4.945, 0.983, 22.403], [7.338, 6.24, 20.403], [6.09, 9.731, 21.984], [8.415, 6.262, 16.781], [3.241, 7.996, 18.739], [9.69, 0.885, 16.917], [0.841, 6.232, 21.977], [1.808, 2.663, 18.263], [1.847, 9.74, 18.196], [3.118, 2.814, 16.729], [3.504, 7.981, 20.872], [6.086, 6.232, 21.984], [5.596, 2.832, 16.8], [9.232, 1.375, 14.884], [8.751, 7.983, 20.885], [3.153, 9.576, 16.623], [7.336, 9.733, 20.399], [7.085, 6.243, 18.295], [4.62, 6.233, 20.584], [10.199, 4.485, 22.405], [0.686, 0.907, 18.4], [2.14, 7.984, 22.35], [4.798, 1.217, 14.824], [9.867, 6.235, 20.591], [1.831, 6.231, 18.28], [7.079, 9.726, 18.235], [5.956, 0.96, 18.38], [3.506, 4.482, 20.869], [3.196, 6.264, 16.77], [8.312, 2.897, 16.794], [2.093, 2.734, 20.386], [5.661, 9.632, 16.677], [2.14, 4.478, 22.343], [4.506, 7.966, 17.167], [3.508, 0.982, 20.869], [8.754, 4.483, 20.884], [10.2, 0.983, 22.403], [9.869, 2.735, 20.591], [0.845, 9.729, 21.976], [0.418, 6.194, 16.81], [8.757, 0.982, 20.881], [2.14, 0.979, 22.34], [5.924, 4.543, 18.578], [9.731, 7.939, 17.065], [2.09, 6.238, 20.39], [10.198, 7.98, 22.408], [7.342, 2.737, 20.397], [8.473, 0.998, 18.631], [1.756, 2.7, 14.956], [10.132, 7.06, 14.394], [0.415, 9.681, 16.538], [9.726, 0.121, 13.161], [8.432, 9.635, 16.748], [9.628, 5.201, 12.539], [7.222, 5.915, 14.875], [8.302, 2.93, 14.915], [1.656, 8.669, 14.86], [5.681, 6.238, 16.647], [5.267, 2.74, 13.931], [10.358, 7.884, 12.308], [5.921, 10.377, 13.398]]}, "run_times": ["melt and quench of 2 cells with the learned potential PET-MAD, 64 runs (158 atoms): 2,685 to 6,241 s each on 4 vCPUs (AMD EPYC, Intel Xeon).", "r²SCAN relaxation, 125 runs (158 atoms): 138 to 780 s each on 16 vCPUs (AMD EPYC, Intel Xeon).", "HSE06 single point, 4 runs (158 atoms): 514 to 1,085 s each on 16 vCPUs (AMD EPYC, Intel Xeon)."]}